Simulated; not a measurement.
{"formula": "LaAl2AmO6", "space_group": "Imm2", "property": "magnetic ground state among collinear orders", "method": {"name": "r²SCAN", "program": "dft", "known_error": "On compounds of Ce, Yb and the actinides in our tests, it told rightly whether a magnet has a net moment or is an antiferromagnet in 29 of 41, and gave moments to 30 of 43 that have no magnetic order."}, "notes": ["The moments are spins alone, and a site's is that within a sphere whose radius is about 0.4 of its atom's shortest bond.", "The values with spin–orbit coupling rest on a further run, with no atom moved and the spins started along c. All the others leave it out.", "Nearly all the compounds of Am from which the hull is built are copies of like elements' compounds, so a missing competing phase is likelier than usual.", "A partly filled 5f shell has several states in r²SCAN, and a calculation can end in one that is up to 0.1 eV per atom above the lowest, with another gap and another ranking of the magnetic orders. In our tests against measurement, r²SCAN bound trivalent americium too weakly, by about 0.8 eV for each Am atom, and tetravalent by 0.4. So it can make americium divalent where it really isn't.", "The moments on americium are the spins alone, without the orbital moment. In trivalent americium, the usual kind, the orbital moment cancels the spin, so americium may really have no moment.", "r²SCAN puts the filled 5f levels of americium too high and the empty ones too low, so the real gap may be much wider than r²SCAN's, as it was by 1.5 to 2 eV in our tests of three dioxides."], "caution": "Some of these results are doubtful; see the notes after them.", "values": {"magnetic_order": "ferromagnetic", "kind_of_order_is_decided_in_this_method": true, "net_moment_μB_per_formula_unit": 6.0, "magnetisation_T": 0.65, "site_moments_μB": {"Am": 5.53}, "with_spin_orbit": {"sizes_of_spin_moments_μB": {"Am": 5.35}, "net_spin_moment_μB_per_formula_unit": 5.85}, "without_it_on_the_same_k_points": {"sizes_of_spin_moments_μB": {"Am": 5.53}, "net_spin_moment_μB_per_formula_unit": 6.0}, "list_of_orders": [{"order": "parallel spins", "energy_meV_per_magnetic_atom": 0}, {"order": "spins opposed in 3/10 of the Am–Am pairs at 5.33 Å, none at 5.37 Å and half at 7.49 Å", "energy_meV_per_magnetic_atom": 6.1}, {"order": "spins opposed in 3/5 of the Am–Am pairs at 5.33 Å, none at 5.37 Å and all at 7.49 Å", "energy_meV_per_magnetic_atom": 12.3}, {"order": "spins opposed in 2/5 of the Am–Am pairs at 5.33 Å, all at 5.37 Å and none at 7.49 Å", "energy_meV_per_magnetic_atom": 12.4}]}, "structure": {"cell": {"a": 5.34, "b": 7.491, "c": 5.374}, "sites": [["La", "2a", 0, 0, 0], ["Al", "4d", 0, 0.25, 0.5001], ["Am", "2b", 0, 0.5, 0.9957], ["O", "2a", 0, 0, 0.5468], ["O", "2b", 0, 0.5, 0.4455], ["O", "8e", 0.2468, 0.2765, 0.7536]], "relaxed_in": "r²SCAN", "starting_structure": "a guess, made by putting other elements into another crystal's structure, with its cell estimated from like compounds, by learned potentials and a fit to DFT's volumes"}, "ground_state": {"method": "r²SCAN", "program": "dft", "energy_above_hull_meV_per_atom": 12}, "notes_on_the_results": {"notes": ["By their coarse meshes of k-points, the list's energies can be several meV off.", "The pairs that O bridges at over 140° are Am–O–Am at 5.33 Å (168 to 175°) and 5.37 Å (180°).", "This is the lowest state found from eight collinear starts. The list's distances and energies, per Am, are from rougher runs with fewer k-points, on the structure relaxed from parallel spins. With the full k-points, and relaxed only where that promised a gain, the best other state of short period (spins opposed in 3/5 of the pairs at 5.33 Å, none at 5.37 Å and all at 7.49 Å) lies 12.1 meV per Am higher. An order that turns over less often, as with two layers up and two down, or unevenly, as with one spin in four, lies closer to parallel spins, at +6.0 meV per Am with the full k-points, but isn't counted as the best other state. The list leaves out further states, from +12.5 up."]}}